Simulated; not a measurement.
{"series": "Exchange of hydroxide, oxide or water for C₂H₂O₄, to give Zr(IV) with n × oxalate, at a net charge of 0", "what_changes": "the number of ligands, n", "about": "These values are gathered from the members' own records, and the series may have further members that aren't given here. A pair of members is compared in the methods that have both. The methods disagree on it if two put it in opposite orders, each by more than any stated margin, and it's otherwise too close to tell if one is within that margin. Signs are counted likewise. A percentage is null where the mean size is within the margin. Agreement between methods doesn't show that they're right.", "quantities": [{"quantity": "log₁₀ K of exchange, with 12 outer waters", "methods_and_checks": ["Single points in def2-TZVPD and SMD water, with any CCSD(T) in a local approximation (DLPNO) and near its basis limit, on B3LYP-D4's structures and vibrations of the lowest forms that a learned potential proposed, at 25 °C. Any CCSD(T) has ωB97M-V's outer waters. All methods share their arrangements, which scatter by about 6 kJ/mol a solute, so small differences between members may be chance. We found too few measured constants of this sort to check it. As a rough guide, this is the check of our binding constants. Against 553 binding constants that were measured, or follow from measured constants, ωB97M-V's values with 12 outer waters were 2.5 powers of ten off on average (50% of their mean size), with a mean error of +1.8."], "members": [{"member": "n = 1", "note": "[Zr(OH)₄(H₂O)₂] + C₂H₂O₄ ⇌ [Zr(C₂O₄)(OH)₂(H₂O)₃] + H₂O.", "ωB97M-V": 15.7, "PBE0-D3(BJ)": 14.1, "r²SCAN-D4": 13.7, "CCSD(T)": 16.3}, {"member": "n = 2", "note": "[Zr(C₂O₄)(OH)₂(H₂O)₃] + C₂H₂O₄ ⇌ [Zr(C₂O₄)₂(H₂O)₄] + H₂O.", "ωB97M-V": 10.1, "PBE0-D3(BJ)": 9.7, "r²SCAN-D4": 8.6}], "agreement": {"margin": 0.5, "all methods": {"on_each_member's_sign": {"agree": 2, "disagree": 0}, "on_each_pair's_order": {"agree": 1, "disagree": 0}}, "PBE0-D3(BJ) against ωB97M-V": {"on_each_member's_sign": {"agree": 2, "disagree": 0}, "on_each_pair's_order": {"agree": 1, "disagree": 0}, "mean_difference": -1.0, "mean_absolute_difference_as_percent_of_the_mean_size": 7.8, "mean_absolute_difference_in_changes_between_members_as_percent_of_their_mean_size": 21.4}, "r²SCAN-D4 against ωB97M-V": {"on_each_member's_sign": {"agree": 2, "disagree": 0}, "on_each_pair's_order": {"agree": 1, "disagree": 0}, "mean_difference": -1.75, "mean_absolute_difference_as_percent_of_the_mean_size": 13.6, "mean_absolute_difference_in_changes_between_members_as_percent_of_their_mean_size": 8.9}}}, {"quantity": "log₁₀ K of exchange, with no outer waters", "methods_and_checks": ["Single points in def2-TZVPD and SMD water, with any CCSD(T) in a local approximation (DLPNO) and near its basis limit, on B3LYP-D4's structures and vibrations of the lowest forms that a learned potential proposed, at 25 °C. Each species' form was chosen by ωB97M-V, allowing for outer waters, and so needn't be its lowest without them, or in another method. We found too few measured constants of this sort to check it. As a rough guide, this is the check of our binding constants. Against 553 binding constants that were measured, or follow from measured constants, ωB97M-V's values with no outer waters were 9.3 powers of ten off on average (185% of their mean size), with a mean error of +9.3."], "members": [{"member": "n = 1", "note": "[Zr(OH)₄(H₂O)₂] + C₂H₂O₄ ⇌ [Zr(C₂O₄)(OH)₂(H₂O)₃] + H₂O.", "ωB97M-V": 15.1, "PBE0-D3(BJ)": 14.6, "r²SCAN-D4": 14.9, "LC-ωPBE-D3(BJ)": 15.1, "CCSD(T)": 15.7}, {"member": "n = 2", "note": "[Zr(C₂O₄)(OH)₂(H₂O)₃] + C₂H₂O₄ ⇌ [Zr(C₂O₄)₂(H₂O)₄] + H₂O.", "ωB97M-V": 10.4, "PBE0-D3(BJ)": 9.6, "r²SCAN-D4": 9.9, "LC-ωPBE-D3(BJ)": 10.3}], "agreement": {"margin": 0.5, "all methods": {"on_each_member's_sign": {"agree": 2, "disagree": 0}, "on_each_pair's_order": {"agree": 1, "disagree": 0}}, "PBE0-D3(BJ) against ωB97M-V": {"on_each_member's_sign": {"agree": 2, "disagree": 0}, "on_each_pair's_order": {"agree": 1, "disagree": 0}, "mean_difference": -0.65, "mean_absolute_difference_as_percent_of_the_mean_size": 5.1, "mean_absolute_difference_in_changes_between_members_as_percent_of_their_mean_size": 6.4}, "r²SCAN-D4 against ωB97M-V": {"on_each_member's_sign": {"agree": 2, "disagree": 0}, "on_each_pair's_order": {"agree": 1, "disagree": 0}, "mean_difference": -0.35, "mean_absolute_difference_as_percent_of_the_mean_size": 2.7, "mean_absolute_difference_in_changes_between_members_as_percent_of_their_mean_size": 6.4}, "LC-ωPBE-D3(BJ) against ωB97M-V": {"on_each_member's_sign": {"agree": 2, "disagree": 0}, "on_each_pair's_order": {"agree": 1, "disagree": 0}, "mean_difference": -0.05, "mean_absolute_difference_as_percent_of_the_mean_size": 0.4, "mean_absolute_difference_in_changes_between_members_as_percent_of_their_mean_size": 2.1}}}, {"quantity": "the product's shortest bond from the centre to that ligand, in Å", "methods_and_checks": ["B3LYP-D4 in C-PCM water, with no outer waters. Each species' form was chosen by ωB97M-V, allowing for outer waters, and so needn't be its lowest without them, or in another method."], "members": [{"member": "n = 1", "note": "In [Zr(C₂O₄)(OH)₂(H₂O)₃].", "B3LYP-D4": 2.192}, {"member": "n = 2", "note": "In [Zr(C₂O₄)₂(H₂O)₄].", "B3LYP-D4": 2.138}]}]}